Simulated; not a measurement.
{"series": "Loss of NiPr2 from MH(NiPr2) as a radical, in the gas", "what_changes": "the central atom, M", "about": "These values are gathered from the members' own records, and the series may have further members that aren't given here. A pair of members is compared in the methods that have both. The methods disagree on it if two put it in opposite orders, each by more than any stated margin, and it's otherwise too close to tell if one is within that margin. Signs are counted likewise. A percentage is null where the mean size is within the margin. Agreement between methods doesn't show that they're right.", "quantities": [{"quantity": "the reaction's enthalpy at 298 K, in kJ/mol", "methods_and_checks": ["Single points, in Gaussian bases, on PBE0-D3(BJ) structures, with shared vibrational and spin–orbit terms. CCSD(T) is in a triple-zeta basis, with MP2's correction to quadruple zeta. A member may never have been made. The check that follows covers only the members that are marked as within it. On 36 measured main-group bond enthalpies (nearly all to H, halogens or alkyls, and none of them to Ga or In), ωB97M-V is off by a mean of 10 kJ/mol (3.1%), and passes the marks that were set beforehand."], "members": [{"member": "ZnH(NiPr2)", "note": "ωB97M-V's reaction energy is 29 kJ/mol below CCSD(T)'s 342 (both electronic), so the main value is unsure.", "ωB97M-V": 302.2, "PBE0-D3(BJ)": 286.8, "r²SCAN-D4": 284.1, "ωB97M(2)": 315.2, "CCSD(T)": 331.4}, {"member": "SeH(NiPr2)", "ωB97M-V": 187.7, "PBE0-D3(BJ)": 187.1, "r²SCAN-D4": 169.9, "ωB97M(2)": 199.0, "CCSD(T)": 193.1}, {"member": "TeH(NiPr2)", "note": "TeH has a degenerate ground state, whose spin–orbit lowering (about 22 kJ/mol to first order) is treated only roughly, and may be missed in part or wholly. Every method shares that error.", "ωB97M-V": 155.7, "PBE0-D3(BJ)": 155.2, "r²SCAN-D4": 136.2, "ωB97M(2)": 167.6, "CCSD(T)": 164.0}], "agreement": {"margin": 4.0, "all methods": {"on_each_member's_sign": {"agree": 3, "disagree": 0}, "on_each_pair's_order": {"agree": 3, "disagree": 0}}, "PBE0-D3(BJ) against ωB97M-V": {"on_each_member's_sign": {"agree": 3, "disagree": 0}, "on_each_pair's_order": {"agree": 3, "disagree": 0}, "mean_difference": -5.5, "mean_absolute_difference_as_percent_of_the_mean_size": 2.6, "mean_absolute_difference_in_changes_between_members_as_percent_of_their_mean_size": 10.2}, "r²SCAN-D4 against ωB97M-V": {"on_each_member's_sign": {"agree": 3, "disagree": 0}, "on_each_pair's_order": {"agree": 3, "disagree": 0}, "mean_difference": -18.5, "mean_absolute_difference_as_percent_of_the_mean_size": 8.6, "mean_absolute_difference_in_changes_between_members_as_percent_of_their_mean_size": 1.2}, "ωB97M(2) against ωB97M-V": {"on_each_member's_sign": {"agree": 3, "disagree": 0}, "on_each_pair's_order": {"agree": 3, "disagree": 0}, "mean_difference": 12.1, "mean_absolute_difference_as_percent_of_the_mean_size": 5.6, "mean_absolute_difference_in_changes_between_members_as_percent_of_their_mean_size": 1.2}, "CCSD(T) against ωB97M-V": {"on_each_member's_sign": {"agree": 3, "disagree": 0}, "on_each_pair's_order": {"agree": 3, "disagree": 0}, "mean_difference": 14.3, "mean_absolute_difference_as_percent_of_the_mean_size": 6.6, "mean_absolute_difference_in_changes_between_members_as_percent_of_their_mean_size": 16.2}}}, {"quantity": "the length of the bond that breaks, in Å", "methods_and_checks": ["Relaxed in PBE0-D3(BJ), in the DFT code. On 33 measured gas-phase bond lengths, PBE0-D3(BJ) is off by a mean of 0.009 Å (0.5%), and passes the marks that were set beforehand."], "members": [{"member": "ZnH(NiPr2)", "PBE0-D3(BJ)": 1.816}, {"member": "SeH(NiPr2)", "PBE0-D3(BJ)": 1.828}, {"member": "TeH(NiPr2)", "PBE0-D3(BJ)": 2.009}]}]}